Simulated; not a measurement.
{"formula": "Rb3LiNp3S8", "space_group": "R-3m", "property": "a calculation that gave no result", "of": {"calculation": "an absorption spectrum", "settings": {"gap": "HSE06", "wavelength": 589, "thickness": 500}}, "method": {"name": "an absorption spectrum, for the crystal as relaxed in r²SCAN+rVV10", "program": "dft"}, "notes": ["The remaining notes are on the crystal's structure and ground state.", "A partly filled 5f shell has several states in r²SCAN, and a calculation can end in one that is up to 0.1 eV per atom above the lowest, with another gap and another ranking of the magnetic orders.", "The ground state's moments on neptunium are the spins alone, without the orbital moments that spin–orbit coupling brings. The real moments on neptunium, and their order, may be quite different, or they may vanish.", "With moments on an open 5f shell, the gap in r²SCAN+rVV10 was typically one to two thirds of HSE06's in our tests, both without spin–orbit coupling, which may narrow them.", "With spin–orbit coupling a gap in r²SCAN+rVV10 is usually too narrow, so it needn't be nearer the real one than the gap without.", "r²SCAN+rVV10 can choose the wrong magnetic order, or give one to a crystal that really has none."], "caution": "The crystal's structure or ground state is in some doubt; see the notes after the results.", "structure": {"cell": {"a": 8.037, "c": 22.838}, "sites": [["Rb", "9d", 0.5, 0, 0.5], ["Li", "3a", 0, 0, 0], ["Np", "9e", 0.5, 0, 0], ["S", "6c", 0, 0, 0.2675], ["S", "18h", 0.1606, 0.8394, 0.6049]], "relaxed_in": "r²SCAN+rVV10", "starting_structure": "a calculated one from the Alexandria database"}, "ground_state": {"method": "r²SCAN+rVV10", "program": "dft", "energy_above_hull_meV_per_atom": 54, "magnetic_order": "antiferromagnetic"}, "notes_on_the_results": {"notes": ["The electrons settled in another state when the spectrum was calculated.", "The remaining notes are on the crystal's structure and ground state.", "In its magnetic order, a distortion strains the crystal by up to 0.2% and shifts atoms by up to 0.01 Å, which is averaged out in the structure that is given."]}, "run_times": {"this_calculation": ["r²SCAN+rVV10 single point with independent-particle optics, with its SCF unconverged, 2 runs (30 atoms, 60 k-points, 222 empty bands, spin-polarised): 32 to 48 min each on 16 vCPUs (Intel Xeon).", "r²SCAN+rVV10 single point with independent-particle optics (30 atoms, 60 k-points, 222 empty bands, k·p interpolation between the k-points, spin-polarised): 70 min on 32 vCPUs (Intel Xeon).", "Together these used 59 vCPU-hours."]}}